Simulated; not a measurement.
{"formula": "Eu3ZnNb2O9", "space_group": "P-3m1", "property": "band gap", "method": {"name": "HSE06, without phonons or spin–orbit coupling", "program": "our DFT code", "known_error": "In our tests on three rock-salt chalcogenides of divalent europium, HSE06's gap was 1 to 1.5 eV narrower than the measured one, and we have no test on its other compounds."}, "notes": ["With divalent europium this gap depends on the code: VASP's is usually about 0.3 eV narrower than our DFT code's.", "HSE06 with spin–orbit coupling isn't set up here for magnets.", "The remaining notes are on the crystal's structure and ground state.", "r²SCAN can make the volume of a compound of divalent Eu 5% too small.", "r²SCAN puts europium's filled 4f states too high, so the real gap may be much wider than r²SCAN's.", "r²SCAN can choose the wrong magnetic order, or give one to a crystal that really has none."], "values": {"band_gap_eV": 1.6, "gap_type": "direct", "valence_top_at": "Γ", "conduction_bottom_at": "Γ", "least_direct_gap_eV": 1.6, "band_gap_with_spin_orbit_eV": null}, "structure": {"cell": {"a": 5.656, "c": 6.953}, "sites": [["Eu", "1a", 0, 0, 0], ["Eu", "2d", "1/3", "2/3", 0.3387], ["Zn", "1b", 0, 0, 0.5], ["Nb", "2d", "1/3", "2/3", 0.8223], ["O", "3e", 0.5, 0, 0], ["O", "6i", 0.1691, 0.8309, 0.6723]], "relaxed_in": "r²SCAN", "starting_structure": "a calculated one from the Open Quantum Materials Database"}, "ground_state": {"method": "r²SCAN", "program": "our DFT code", "energy_above_hull_meV_per_atom": 43, "band_gap_eV": 0.12, "magnetic_order": "ferromagnetic"}, "notes_on_the_results": {"notes": ["Both edges belong to the majority spin."]}, "run_times": {"this_property": ["Our DFT code, HSE06 single point with band energies (15 atoms, 36 k-points, bands at 3 k-points, spin-polarised): 44 s on 16 vCPUs (Intel Xeon)."]}}